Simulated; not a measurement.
{"material": "amorphous Ca₀.₈Si₀.₂O₁.₂ on monolayer WSe₂", "family": "amorphous insulators on monolayer channels", "design": {"channel": "WSe2", "host": "Ca", "guest": "Si", "share": 0.2, "nitrogen": 0}, "what": "one periodic stack of amorphous Ca₀.₈Si₀.₂O₁.₂ and monolayer WSe₂, with two interfaces", "formula": "Ca48W12H8O76Se24Si12", "method": "A stack is periodic, with one perfect trigonal prismatic sheet of 12 formula units between the two faces of a film of the insulator. The film was melted and quenched alone by the learned potential PET-MAD, with every mass set to 25 u, and four hydrogens on each face, which extra anions balance (two H₂O in an oxide). Restraints kept it within 21 Å, the anions apart, and each hydrogen on an anion near its face. That potential, with D3's dispersion, laid the sheet on the film and set the stack's height. Then r²SCAN+rVV10 relaxed its atoms for up to about eight steps at Γ, and r²SCAN at one other k-point lined up the sheet and the film's middle by the potentials at their atoms. The insulator's edges are medians over 6 cells of the glass alone, which PET-MAD quenched and r²SCAN relaxed. They are from PBE0 with 1/ε∞ of exact exchange, in one snapshot of PET-MAD's zero-point and 300 K vibrations. The sheet is cut from the 2H crystal, as r²SCAN+rVV10 relaxes that. Its edges are the free sheet's in HSE06, each moved as spin–orbit coupling moves r²SCAN's. The code is our DFT code, but for the crystal, the spin–orbit shifts and the glass's ε∞, which are VASP's.", "check_against_measurements": {"summary": "This method failed its check, against 20 barriers for holes by photoemission on MoS₂ and WS₂ of one or more layers. A change of insulator was 1.31 eV off (root mean square), where 0.5 was allowed and predicting no change gives 1.28. The values were 1.0 eV off, and the worst, one each of TiO₂ and ZnO, 2.5 eV. Three changes of channel on silica were 0.95 eV off, against 0.57. Six conduction edges by internal photoemission were from 0.4 eV too low to 1.4 eV too high. These figures are from before hydrogen was tethered to the anions in the melt. The channel's gap, which the barrier for electrons subtracts, is unchecked, as are the density, the permittivity and the bonds.", "properties": {}}, "caveats": ["The barriers rest on the dipoles of the film's faces, which the potential and the assumed amount of hydrogen set, and the standard errors leave that out. The potential feels no long-range field, and nothing keeps a film unpolarised. So a stack's barriers are for the film's middle, between faces whose own can differ by 2 eV. An insulator that is grown on a sheet may meet it quite differently, and its screening of the sheet's gap isn't included.", "A stack has a gap if r²SCAN gives it over 0.3 eV at its one k-point. The others are averaged in, and the mean is unsound if they are the majority.", "By our own rule, a cell is partly crystallised if its cations' strongest Bragg peak is over half a perfect crystal's. Glassy ones have 0.15 to 0.4 of it, and some lie between.", "The hybrid's gaps of these glasses can miss those of real films by about 2 eV either way. Silica's is 9.9 eV against a measured 8.9 (Afanas'ev and Stesmans, 2000).", "The quick quench leaves defects in some films, such as molecules of water, or silicon with under four anions."], "this_stack": {"electron_barrier_ev": 3.133, "hole_barrier_ev": 1.026, "r2scan_gap_at_one_k_point_ev": 0.963}, "mean_of_all_stacks": {"electron_barrier_ev": 2.798, "hole_barrier_ev": 1.356, "percent_with_a_gap": 100.0}, "partly_crystallised": false, "strongest_bragg_peak_of_the_cations": 0.189, "closest_pair_across_without_hydrogen": {"atoms": "Se–Ca", "angstrom": 3.03}, "hydrogens_on_no_anion": 0, "oxygens_with_two_or_more_hydrogens": 0, "silicons_with_under_four_anions": 0, "quench_ps": 15.3, "structure_from_learned_potential": {"lattice_angstrom": [[11.424, 0.0, 0.0], [-5.712, 9.894, 0.0], [0.0, 0.0, 27.074]], "sites_fractional": [["W", 0.1817, 0.66, 0.0632], ["Se", 0.8475, 0.3261, 0.0019], ["Se", 0.8481, 0.3257, 0.1245], ["W", 0.3483, 0.9932, 0.063], ["Se", 0.0155, 0.6592, 0.0015], ["Se", 0.0153, 0.6599, 0.1245], ["W", 0.1803, 0.1573, 0.0623], ["Se", 0.8487, 0.8255, 0.0017], ["Se", 0.8492, 0.8263, 0.1243], ["W", 0.3487, 0.4941, 0.0626], ["Se", 0.0147, 0.1591, 0.0014], ["Se", 0.015, 0.1591, 0.1241], ["W", 0.5156, 0.8262, 0.0628], ["Se", 0.1827, 0.4947, 0.002], ["Se", 0.1812, 0.4922, 0.1242], ["W", 0.5173, 0.3265, 0.0625], ["Se", 0.1822, 0.9919, 0.001], ["Se", 0.1815, 0.993, 0.1244], ["W", 0.6823, 0.6594, 0.0629], ["Se", 0.3488, 0.3261, 0.0013], ["Se", 0.3484, 0.325, 0.1216], ["W", 0.8486, 0.9924, 0.0627], ["Se", 0.5157, 0.6599, 0.0013], ["Se", 0.5151, 0.6586, 0.124], ["W", 0.6817, 0.1588, 0.063], ["Se", 0.3486, 0.8263, 0.0016], ["Se", 0.3487, 0.8267, 0.1241], ["W", 0.8488, 0.4932, 0.0631], ["Se", 0.5153, 0.1588, 0.0018], ["Se", 0.5159, 0.16, 0.1241], ["W", 0.0161, 0.8264, 0.0628], ["Se", 0.6828, 0.4934, 0.0013], ["Se", 0.6824, 0.493, 0.1244], ["W", 0.0147, 0.326, 0.0631], ["Se", 0.6818, 0.9925, 0.0012], ["Se", 0.6827, 0.9924, 0.1241], ["O", 0.5401, 0.8054, 0.3095], ["Si", 0.3943, 0.3336, 0.6971], ["Si", 0.6903, 0.8411, 0.2906], ["O", 0.3798, 0.1291, 0.4501], ["Si", 0.3114, 0.6404, 0.5979], ["Si", 0.8536, 0.9198, 0.833], ["Ca", 0.0187, 0.4701, 0.8429], ["Ca", 0.1325, 0.1602, 0.7507], ["Si", 0.8381, 0.6196, 0.5594], ["O", 0.3029, 0.401, 0.7218], ["Ca", 0.8878, 0.3848, 0.3347], ["O", 0.9677, 0.0642, 0.5035], ["O", 0.5766, 0.156, 0.7792], ["Si", 0.7445, 0.5151, 0.3863], ["Ca", 0.5081, 0.3088, 0.6013], ["O", 0.9761, 0.7032, 0.5917], ["Ca", 0.9342, 0.3277, 0.4494], ["O", 0.0873, 0.8499, 0.4697], ["O", 0.289, 0.7949, 0.259], ["O", 0.9406, 0.0566, 0.8005], ["O", 0.3125, 0.5394, 0.2487], ["O", 0.2634, 0.6068, 0.6553], ["O", 0.2315, 0.1631, 0.8325], ["O", 0.2337, 0.7136, 0.573], ["O", 0.6819, 0.189, 0.3247], ["O", 0.5506, 0.4342, 0.6851], ["Ca", 0.5138, 0.9146, 0.4618], ["O", 0.8095, 0.4295, 0.4111], ["Ca", 0.0716, 0.2049, 0.861], ["Ca", 0.457, 0.9548, 0.3163], ["O", 0.0358, 0.35, 0.9023], ["O", 0.7088, 0.9048, 0.8474], ["Ca", 0.1242, 0.5607, 0.248], ["O", 0.3698, 0.1518, 0.236], ["Ca", 0.7721, 0.0793, 0.3793], ["O", 0.4739, 0.7477, 0.5996], ["O", 0.0939, 0.1367, 0.2557], ["O", 0.839, 0.5811, 0.3363], ["Ca", 0.1041, 0.2862, 0.3143], ["Ca", 0.1808, 0.8673, 0.548], ["Ca", 0.4584, 0.7644, 0.2256], ["O", 0.7887, 0.909, 0.4101], ["O", 0.3227, 0.623, 0.7623], ["O", 0.2659, 0.8189, 0.7356], ["O", 0.5602, 0.0076, 0.2328], ["Ca", 0.3225, 0.5368, 0.4842], ["Ca", 0.8044, 0.4645, 0.6557], ["O", 0.3837, 0.5438, 0.3847], ["Ca", 0.1286, 0.7194, 0.6584], ["O", 0.1243, 0.5406, 0.4568], ["Ca", 0.3331, 0.3459, 0.2293], ["O", 0.1451, 0.6746, 0.8127], ["Ca", 0.479, 0.7523, 0.6891], ["O", 0.6451, 0.7556, 0.7322], ["Si", 0.4183, 0.1333, 0.5079], ["O", 0.5684, 0.9731, 0.6783], ["Ca", 0.7667, 0.1589, 0.6531], ["O", 0.4269, 0.838, 0.8125], ["O", 0.7596, 0.3044, 0.7124], ["O", 0.6789, 0.8007, 0.2326], ["O", 0.9728, 0.3455, 0.2669], ["O", 0.2562, 0.4987, 0.5678], ["O", 0.0636, 0.8354, 0.3374], ["O", 0.6904, 0.1312, 0.4481], ["O", 0.9755, 0.6683, 0.2562], ["O", 0.7027, 0.5102, 0.5889], ["Si", 0.9259, 0.1277, 0.5495], ["O", 0.968, 0.272, 0.3762], ["Ca", 0.4301, 0.0388, 0.7144], ["Ca", 0.4643, 0.2768, 0.8148], ["O", 0.8713, 0.5299, 0.5193], ["O", 0.9719, 0.4176, 0.6374], ["Ca", 0.2521, 0.636, 0.3843], ["Ca", 0.7805, 0.1494, 0.2549], ["O", 0.1466, 0.3795, 0.7968], ["Ca", 0.0362, 0.4948, 0.5587], ["O", 0.7529, 0.6252, 0.4259], ["Ca", 0.9364, 0.9361, 0.3538], ["Ca", 0.7003, 0.1988, 0.5334], ["Ca", 0.8485, 0.9561, 0.7224], ["O", 0.1431, 0.1001, 0.3866], ["O", 0.7634, 0.0335, 0.5656], ["O", 0.0777, 0.606, 0.3342], ["O", 0.0485, 0.9636, 0.7116], ["Ca", 0.9895, 0.6308, 0.4515], ["Ca", 0.1399, 0.3452, 0.6367], ["O", 0.3816, 0.8592, 0.3961], ["Ca", 0.9817, 0.3699, 0.7278], ["Ca", 0.7126, 0.5978, 0.7414], ["O", 0.3646, 0.2103, 0.7345], ["Ca", 0.5517, 0.7243, 0.8068], ["O", 0.5341, 0.7294, 0.4823], ["O", 0.6196, 0.1974, 0.61], ["O", 0.3724, 0.3767, 0.4744], ["Ca", 0.1472, 0.0485, 0.6369], ["O", 0.9519, 0.9675, 0.8848], ["O", 0.4493, 0.0105, 0.5219], ["Ca", 0.8944, 0.8616, 0.4693], ["O", 0.4984, 0.1488, 0.8756], ["O", 0.2917, 0.1103, 0.5426], ["Ca", 0.756, 0.6429, 0.2466], ["O", 0.7265, 0.7387, 0.3201], ["O", 0.7854, 0.7122, 0.5309], ["Si", 0.7146, 0.3019, 0.7699], ["Ca", 0.2221, 0.0787, 0.3037], ["O", 0.9223, 0.6345, 0.7098], ["O", 0.425, 0.4881, 0.8082], ["Ca", 0.4607, 0.5491, 0.3068], ["O", 0.3204, 0.3138, 0.31], ["Ca", 0.5337, 0.2851, 0.2934], ["Ca", 0.3563, 0.3187, 0.3918], ["Si", 0.2866, 0.7439, 0.7833], ["O", 0.9361, 0.2723, 0.5313], ["O", 0.5894, 0.4099, 0.3712], ["O", 0.3998, 0.1049, 0.3449], ["Ca", 0.187, 0.1576, 0.4788], ["O", 0.8458, 0.3184, 0.8009], ["O", 0.9731, 0.188, 0.7001], ["O", 0.0256, 0.1472, 0.5952], ["Ca", 0.6527, 0.8025, 0.5525], ["Ca", 0.6047, 0.7105, 0.403], ["O", 0.3091, 0.2709, 0.6461], ["O", 0.8476, 0.7917, 0.8049], ["O", 0.2696, 0.9428, 0.6342], ["O", 0.5538, 0.2789, 0.5177], ["Si", 0.3001, 0.4707, 0.7757], ["Ca", 0.0397, 0.7981, 0.7617], ["Ca", 0.5931, 0.0364, 0.8404], ["O", 0.5596, 0.4656, 0.2508], ["O", 0.6783, 0.4171, 0.7859], ["Ca", 0.601, 0.486, 0.4929], ["Si", 0.9998, 0.6844, 0.3149], ["Ca", 0.578, 0.2063, 0.4014], ["Ca", 0.4654, 0.9637, 0.6057], ["O", 0.806, 0.9978, 0.3022], ["Ca", 0.2367, 0.9529, 0.4028], ["H", 0.3526, 0.1049, 0.2051], ["H", 0.2433, 0.8364, 0.2434], ["H", 0.0208, 0.083, 0.2336], ["H", 0.508, 0.0407, 0.2163], ["H", 0.0193, 0.3536, 0.9368], ["H", 0.4753, 0.1475, 0.9098], ["H", 0.2181, 0.0821, 0.8485], ["H", 0.9137, 0.9155, 0.9145]]}, "structure_after_r2scan": {"lattice_angstrom": [[11.424, 0.0, 0.0], [-5.712, 9.894, 0.0], [0.0, 0.0, 27.074]], "sites_fractional": [["W", 0.1642, 0.6049, 0.0641], ["Se", 0.8297, 0.2724, 0.003], ["Se", 0.8297, 0.272, 0.1257], ["W", 0.3308, 0.9414, 0.0637], ["Se", 0.9982, 0.6057, 0.0023], ["Se", 0.9974, 0.6059, 0.1258], ["W", 0.1629, 0.1051, 0.0634], ["Se", 0.8315, 0.7729, 0.0023], ["Se", 0.8317, 0.7733, 0.1254], ["W", 0.3317, 0.442, 0.0641], ["Se", 0.9976, 0.1081, 0.002], ["Se", 0.997, 0.106, 0.1253], ["W", 0.4992, 0.7735, 0.0639], ["Se", 0.1659, 0.4405, 0.0024], ["Se", 0.164, 0.4391, 0.1265], ["W", 0.5001, 0.2741, 0.0631], ["Se", 0.1641, 0.9396, 0.0015], ["Se", 0.164, 0.9401, 0.1257], ["W", 0.6643, 0.6057, 0.0639], ["Se", 0.3312, 0.2741, 0.0021], ["Se", 0.3315, 0.2719, 0.1237], ["W", 0.8304, 0.94, 0.0636], ["Se", 0.4982, 0.6069, 0.0021], ["Se", 0.4991, 0.6069, 0.1262], ["W", 0.6625, 0.1047, 0.0638], ["Se", 0.3311, 0.773, 0.0026], ["Se", 0.3308, 0.7742, 0.1249], ["W", 0.8301, 0.4401, 0.064], ["Se", 0.4974, 0.106, 0.0017], ["Se", 0.4982, 0.1076, 0.1251], ["W", 0.9989, 0.7732, 0.0638], ["Se", 0.6653, 0.4407, 0.0015], ["Se", 0.664, 0.4395, 0.1261], ["W", 0.9986, 0.2742, 0.0641], ["Se", 0.6639, 0.9393, 0.0017], ["Se", 0.6656, 0.9408, 0.1257], ["O", 0.54, 0.8182, 0.3091], ["Si", 0.4028, 0.3541, 0.6962], ["Si", 0.6878, 0.8454, 0.291], ["O", 0.3728, 0.1497, 0.4504], ["Si", 0.3233, 0.654, 0.5964], ["Si", 0.8607, 0.9356, 0.8331], ["Ca", 0.0205, 0.4836, 0.8414], ["Ca", 0.1404, 0.1794, 0.7502], ["Si", 0.8485, 0.64, 0.5577], ["O", 0.3104, 0.4199, 0.7214], ["Ca", 0.885, 0.3814, 0.3338], ["O", 0.9852, 0.1147, 0.4986], ["O", 0.5805, 0.1712, 0.7776], ["Si", 0.7454, 0.5195, 0.3847], ["Ca", 0.518, 0.3253, 0.6003], ["O", 0.9864, 0.7129, 0.5908], ["Ca", 0.9429, 0.339, 0.4496], ["O", 0.0955, 0.8593, 0.4699], ["O", 0.2863, 0.7979, 0.2597], ["O", 0.948, 0.0713, 0.7999], ["O", 0.3178, 0.5484, 0.246], ["O", 0.277, 0.6209, 0.6541], ["O", 0.2403, 0.1848, 0.8321], ["O", 0.2502, 0.7338, 0.5728], ["O", 0.677, 0.1856, 0.3251], ["O", 0.5598, 0.4556, 0.6853], ["Ca", 0.5115, 0.9259, 0.4606], ["O", 0.8086, 0.4321, 0.4094], ["Ca", 0.0761, 0.2221, 0.8593], ["Ca", 0.4559, 0.9666, 0.3168], ["O", 0.0249, 0.3563, 0.9023], ["O", 0.7167, 0.9222, 0.8474], ["Ca", 0.1229, 0.5528, 0.2489], ["O", 0.3847, 0.1518, 0.2364], ["Ca", 0.7765, 0.0828, 0.3816], ["O", 0.4862, 0.7595, 0.5983], ["O", 0.1165, 0.1545, 0.2449], ["O", 0.8357, 0.5806, 0.333], ["Ca", 0.091, 0.2565, 0.3178], ["Ca", 0.1913, 0.8812, 0.5456], ["Ca", 0.4576, 0.772, 0.2275], ["O", 0.7947, 0.9143, 0.412], ["O", 0.3307, 0.6408, 0.7625], ["O", 0.2718, 0.835, 0.7371], ["O", 0.5606, 0.0125, 0.2273], ["Ca", 0.3355, 0.5677, 0.4787], ["Ca", 0.8145, 0.49, 0.6549], ["O", 0.3841, 0.5592, 0.3886], ["Ca", 0.1378, 0.7292, 0.659], ["O", 0.1264, 0.5562, 0.4559], ["Ca", 0.3325, 0.3574, 0.2297], ["O", 0.1521, 0.6895, 0.814], ["Ca", 0.4899, 0.766, 0.688], ["O", 0.6556, 0.7756, 0.7333], ["Si", 0.4197, 0.1493, 0.5068], ["O", 0.5727, 0.9854, 0.6772], ["Ca", 0.766, 0.1726, 0.6525], ["O", 0.4324, 0.8539, 0.8144], ["O", 0.7629, 0.3228, 0.7104], ["O", 0.6791, 0.8068, 0.2327], ["O", 0.9689, 0.3372, 0.2661], ["O", 0.262, 0.5118, 0.5654], ["O", 0.0658, 0.8283, 0.338], ["O", 0.6913, 0.1384, 0.4485], ["O", 0.9766, 0.6726, 0.2538], ["O", 0.7094, 0.5324, 0.5863], ["Si", 0.9363, 0.1572, 0.5487], ["O", 0.9673, 0.2773, 0.3771], ["Ca", 0.4331, 0.0519, 0.7123], ["Ca", 0.4711, 0.2934, 0.8135], ["O", 0.8725, 0.545, 0.5174], ["O", 0.9873, 0.4498, 0.6397], ["Ca", 0.2505, 0.6495, 0.382], ["Ca", 0.7737, 0.1454, 0.2565], ["O", 0.153, 0.3964, 0.7964], ["Ca", 0.0439, 0.52, 0.5583], ["O", 0.7651, 0.6355, 0.4237], ["Ca", 0.9239, 0.9128, 0.3532], ["Ca", 0.7022, 0.2115, 0.5313], ["Ca", 0.8563, 0.9758, 0.722], ["O", 0.1232, 0.0981, 0.3693], ["O", 0.7817, 0.0517, 0.5678], ["O", 0.0736, 0.5978, 0.3303], ["O", 0.0565, 0.9825, 0.7121], ["Ca", 0.9864, 0.6433, 0.449], ["Ca", 0.1506, 0.3712, 0.6394], ["O", 0.3776, 0.8726, 0.3956], ["Ca", 0.9846, 0.3892, 0.726], ["Ca", 0.7218, 0.6162, 0.7425], ["O", 0.3704, 0.2277, 0.7324], ["Ca", 0.5579, 0.7415, 0.8071], ["O", 0.542, 0.7529, 0.4824], ["O", 0.6205, 0.2061, 0.6077], ["O", 0.3943, 0.4116, 0.4802], ["Ca", 0.1638, 0.0657, 0.6388], ["O", 0.9595, 0.986, 0.8849], ["O", 0.4448, 0.0221, 0.5193], ["Ca", 0.9266, 0.9093, 0.471], ["O", 0.5147, 0.1747, 0.8758], ["O", 0.3076, 0.1333, 0.5489], ["Ca", 0.7538, 0.647, 0.2484], ["O", 0.7134, 0.7351, 0.3207], ["O", 0.8091, 0.7432, 0.5294], ["Si", 0.7186, 0.317, 0.7682], ["Ca", 0.2209, 0.0786, 0.2995], ["O", 0.9316, 0.6523, 0.7108], ["O", 0.4315, 0.5041, 0.808], ["Ca", 0.4564, 0.5528, 0.31], ["O", 0.3232, 0.3221, 0.3109], ["Ca", 0.5275, 0.2956, 0.2952], ["Ca", 0.3417, 0.3093, 0.3962], ["Si", 0.2936, 0.76, 0.7845], ["O", 0.9353, 0.2979, 0.5348], ["O", 0.587, 0.4185, 0.3725], ["O", 0.3966, 0.1159, 0.3461], ["Ca", 0.2156, 0.2509, 0.5207], ["O", 0.8493, 0.3311, 0.7989], ["O", 0.9791, 0.2066, 0.6976], ["O", 0.0598, 0.1856, 0.5874], ["Ca", 0.6642, 0.8196, 0.5509], ["Ca", 0.612, 0.7164, 0.4064], ["O", 0.3189, 0.2934, 0.6445], ["O", 0.8559, 0.8064, 0.8065], ["O", 0.2795, 0.9566, 0.6371], ["O", 0.5605, 0.2918, 0.5151], ["Si", 0.307, 0.488, 0.7755], ["Ca", 0.0492, 0.8168, 0.762], ["Ca", 0.6, 0.0547, 0.839], ["O", 0.5574, 0.4726, 0.2495], ["O", 0.6841, 0.4327, 0.7854], ["Ca", 0.6196, 0.503, 0.4929], ["Si", 0.9993, 0.6808, 0.3127], ["Ca", 0.5782, 0.2141, 0.402], ["Ca", 0.4681, 0.9731, 0.6041], ["O", 0.811, 0.999, 0.3032], ["Ca", 0.2345, 0.9692, 0.4032], ["H", 0.3493, 0.111, 0.2049], ["H", 0.2248, 0.8253, 0.2471], ["H", 0.0357, 0.1066, 0.2256], ["H", 0.5024, 0.0499, 0.2215], ["H", 0.9555, 0.3246, 0.927], ["H", 0.4837, 0.1709, 0.9091], ["H", 0.2225, 0.1011, 0.8472], ["H", 0.9215, 0.9309, 0.9139]]}, "definitions": "The barrier for holes is the channel's valence edge less the insulator's, and that for electrons is the insulator's conduction edge less the channel's. By our own rule, the glass's valence edge passes over one filled level for every 20 anions, which in oxides usually puts it 0.2 to 0.7 eV under the highest, and with nitrogen can put it further. Its conduction edge passes over up to as many empty levels that are spread over fewer than ten atoms.", "run_times": ["r²SCAN and HSE06 on the channel in our DFT code, 2 runs (3 to 12 atoms): 24 to 45 s each on 16 vCPUs (AMD EPYC, Intel Xeon).", "melt, quench and vibrations of the glass with PET-MAD, 6 runs (110 atoms): 2,308 to 2,383 s each on 4 vCPUs (AMD EPYC).", "r²SCAN relaxation of the glass in our DFT code, 6 runs (110 atoms): 135 to 1,179 s each on 16 vCPUs (AMD EPYC, Intel Xeon).", "levels of the glass in our DFT code, once with HSE06 and twice with dielectric-dependent PBE0, 6 runs (110 atoms): 240 to 661 s each on 16 vCPUs (AMD EPYC).", "melt and quench of the film with PET-MAD, 16 runs (144 atoms): 2,120 to 3,485 s each on 4 vCPUs (AMD EPYC).", "relaxation of the sheet on the film with PET-MAD and D3, 16 runs (180 atoms): 430 to 1,348 s each on 4 vCPUs (AMD EPYC).", "r²SCAN+rVV10 relaxation of the stack in our DFT code, 16 runs (180 atoms): 93 to 253 s each on 16 vCPUs (AMD EPYC, Intel Xeon)."]}